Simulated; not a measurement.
{"material": "KNb₀.₇₅Sb₀.₂₅O₃/KTaO₃ on SrTiO₃(001)", "family": "junctions of perovskite oxides", "design": {"substrate": "SrTiO3", "face": "001", "first": "KNb0.75Sb0.25O3", "second": "KTaO3"}, "junction": "KNb₀.₇₅Sb₀.₂₅O₃/KTaO₃ on SrTiO₃(001)", "structure": "perovskite", "substrate": "SrTiO₃", "face": "(001)", "method": {"program": "dft", "version": "0.2.0 for most permittivities and relaxations of superlattices", "settings": "PAW at 520 eV. Each layer is relaxed in r²SCAN as a strained bulk crystal. Its band edges are those of a dielectric-dependent hybrid, which is PBE0 with its share of exact exchange set once to the inverse of the layer's electronic permittivity in r²SCAN. r²SCAN adds the shifts from a finer k-mesh and from spin–orbit coupling. The potentials at the atoms of an r²SCAN superlattice line up the two layers, whose middles are held while the interfaces relax, and the barriers are the mean of its two interfaces'."}, "check_against_measurements": {"summary": "The barrier for holes was compared with five measured junctions (Schafranek et al., 2011; Treske et al., 2015; Baniecki et al., 2017; Kim et al., 2019; Hoffmann et al., 2026), which are too few for a verdict. Two of the five are photoemission values that their authors think 0.3 and 0.4 eV too small, and two more junctions were left out since laboratories disagree. Its mean error was 0.58 eV in a value, more than the measured values' mean size of 0.34 eV, and 0.43 eV in a change between two junctions, which beats predicting no change (0.73 eV) only through one of the five. Two barriers calculated as 1.1 eV were measured as 0.16 and 0.30 eV, and one calculated as −0.54 eV as 0.15 eV. HSE06, which hadn't been chosen beforehand, did better on the same five, with 0.37 eV in a value and 0.16 eV in a change. The barrier for electrons did worse than predicting no change, with a mean error of 1.2 eV on six junctions, whose values were derived from valence offsets and gaps, or from tunnelling fits that their authors call underestimates (Kim et al., 2017 and 2019; Cho et al., 2021). Alloys and the gaps are unchecked.", "properties": {"barrier for holes": {"bar": "missed, with too few cases, an error in a change of 0.43 eV, against a bar of 0.35 and 0.73 for predicting no change, and an error in a value of 0.58 eV, against a bar of 0.17", "least_change_taken_as_resolved": "0.75 eV"}}, "failed": {"barrier for electrons": "an error in a change of 0.83 eV, against a bar of 0.13 and 0.27 for predicting no change"}}, "warnings": "An alloy is one small ordered cell, the interfaces are undoped, and the atoms don't vibrate. Whether a layer could be grown, or would relax its strain, separate or take another structure, is untested. Each bulk layer keeps a centre of inversion, so a ferroelectric is calculated unpolarised. The superlattice's free planes can polarise. In five junctions with a titanate, barring their moves in the plane changed the r²SCAN line-up by up to 0.05 eV. Relaxed in the DFT code's r²SCAN, eleven alloys' lattice constants lay from 0.1% below to 0.8% above the interpolated ones, so an alloy's strains can be out by that much. Two B cations in equal amounts are in rock-salt order, whose gap may be far from a random alloy's. The layers share an AO plane at one interface and a BO₂ plane at the other, and the barriers are the mean of the two. Those planes leave no charge even where the cations' valences differ, so any electron gas is left out.", "definitions": "The barrier for electrons is the second layer's conduction edge less the first's, and that for holes is the first's valence edge less the second's. Of the four methods, the last is the result, and the only one that the check against measurements speaks of. The substrate only sets the lattice in the plane. Strain is positive under tension, against a lattice that in an alloy is interpolated linearly between calculated ones.", "barriers_from_the_first_layer_into_the_second_eV": {"r²SCAN": {"electrons": 0.643, "holes": -0.076}, "HSE06": {"electrons": 0.735, "holes": -0.12}, "dielectric-dependent hybrid": {"electrons": 0.735, "holes": -0.084}, "that hybrid with spin–orbit coupling": {"electrons": 0.594, "holes": -0.079}}, "calculated_alignment": "between straddling and staggered, as one barrier is under 0.1 eV", "layers": [{"material": "KNb₀.₇₅Sb₀.₂₅O₃", "is_an_ordered_model_of_an_alloy": true, "strains_along_the_cell_vectors_in_the_plane_percent": [-2.06, -2.06], "principal_strains_in_the_plane_percent": [-2.06, -2.06], "strain_along_the_growth_percent": 0.79, "mean_bonds_A": {"Nb–O": 1.972, "Sb–O": 1.971}, "mean_B_O_B_angles_degrees": {"in the plane": 179.9, "across the plane": 180.0}, "electronic_permittivity_r2scan": 4.97, "share_of_exact_exchange": 0.201, "orbitals_of_the_edges_r2scan": {"valence": {"O 2p": 0.999}, "conduction": {"Nb 4d": 1.0}}, "gap_eV": {"r²SCAN": 2.113, "HSE06": 3.026, "dielectric-dependent hybrid": 3.348, "that hybrid with spin–orbit coupling": 3.339}, "structure_before_relaxing_A": {"symbols": ["O", "O", "O", "O", "O", "O", "O", "O", "O", "O", "O", "O", "Nb", "Nb", "Nb", "Sb", "K", "K", "K", "K"], "cell": [[5.524, 0.0, 0.0], [0.0, 5.524, 0.0], [0.0, 0.0, 8.076076]], "positions": [[1.2429, 1.5191, -0.201906], [4.0049, 1.2429, 0.201906], [1.5191, 4.2811, -0.201906], [4.2811, 4.0049, 0.201906], [0.276194, 0.0, 2.019019], [2.485806, 2.762, 2.019019], [1.2429, 1.5191, 4.239944], [4.0049, 1.2429, 3.836132], [1.5191, 4.2811, 4.239944], [4.2811, 4.0049, 3.836132], [-0.276194, 0.0, 6.057057], [3.038194, 2.762, 6.057057], [0.0, 0.0, 0.0], [2.762, 2.762, 0.0], [0.0, 0.0, 4.038038], [2.762, 2.762, 4.038038], [2.762, 0.0, 2.019019], [0.0, 2.762, 2.019019], [2.762, 0.0, 6.057057], [0.0, 2.762, 6.057057]]}, "structure_after_relaxing_A": {"symbols": ["O", "O", "O", "O", "O", "O", "O", "O", "O", "O", "O", "O", "Nb", "Nb", "Nb", "Sb", "K", "K", "K", "K"], "cell": [[5.524, 0.0, 0.0], [0.0, 5.524, 0.0], [3e-06, 0.00018, 8.038849]], "positions": [[1.380288, 1.382622, 8.038934], [4.141558, 1.380292, -0.000123], [1.382445, 4.143888, 8.038971], [4.143715, 4.141558, -8.6e-05], [-0.000121, -6e-06, 2.009444], [2.762171, 2.762052, 2.010572], [1.382253, 1.382103, 4.019332], [4.141986, 1.38234, 4.019534], [1.382017, 4.14184, 4.019314], [4.141751, 4.142077, 4.019516], [5.524124, 0.000186, 6.029404], [2.761832, 2.762128, 6.028277], [-0.0, 0.0, 0.0], [2.762, 2.762, 0.0], [2e-06, 9e-05, 4.019424], [2.762002, 2.76209, 4.019424], [2.762002, 8.7e-05, 2.00522], [1.9e-05, 2.762016, 2.005229], [2.762002, 9.3e-05, 6.033628], [-1.5e-05, 2.762164, 6.033619]]}}, {"material": "KTaO₃", "is_an_ordered_model_of_an_alloy": false, "strains_along_the_cell_vectors_in_the_plane_percent": [-2.11, -2.11], "principal_strains_in_the_plane_percent": [-2.11, -2.11], "strain_along_the_growth_percent": 0.8, "mean_bonds_A": {"Ta–O": 1.972}, "mean_B_O_B_angles_degrees": {"in the plane": 179.8, "across the plane": 180.0}, "electronic_permittivity_r2scan": 4.86, "share_of_exact_exchange": 0.206, "orbitals_of_the_edges_r2scan": {"valence": {"O 2p": 0.999}, "conduction": {"Ta 5d": 1.0}}, "gap_eV": {"r²SCAN": 2.68, "HSE06": 3.64, "dielectric-dependent hybrid": 3.999, "that hybrid with spin–orbit coupling": 3.854}, "structure_before_relaxing_A": {"symbols": ["O", "O", "O", "O", "O", "O", "O", "O", "O", "O", "O", "O", "Ta", "Ta", "Ta", "Ta", "K", "K", "K", "K"], "cell": [[5.524, 0.0, 0.0], [0.0, 5.524, 0.0], [0.0, 0.0, 8.082705]], "positions": [[1.2429, 1.5191, -0.202078], [4.0049, 1.2429, 0.202078], [1.5191, 4.2811, -0.202078], [4.2811, 4.0049, 0.202078], [0.276186, 0.0, 2.020676], [2.485814, 2.762, 2.020676], [1.2429, 1.5191, 4.24343], [4.0049, 1.2429, 3.839274], [1.5191, 4.2811, 4.24343], [4.2811, 4.0049, 3.839274], [-0.276186, 0.0, 6.062029], [3.038186, 2.762, 6.062029], [0.0, 0.0, 0.0], [2.762, 2.762, 0.0], [0.0, 0.0, 4.041352], [2.762, 2.762, 4.041352], [2.762, 0.0, 2.020676], [0.0, 2.762, 2.020676], [2.762, 0.0, 6.062029], [0.0, 2.762, 6.062029]]}, "structure_after_relaxing_A": {"symbols": ["O", "O", "O", "O", "O", "O", "O", "O", "O", "O", "O", "O", "Ta", "Ta", "Ta", "Ta", "K", "K", "K", "K"], "cell": [[5.524, 0.0, 0.0], [0.0, 5.524, 0.0], [0.0, 0.0, 8.043456]], "positions": [[1.378832, 1.383162, 8.042561], [4.140832, 1.378838, 0.000896], [1.383168, 4.145162, 8.042561], [4.145168, 4.140838, 0.000896], [0.00083, 0.000186, 2.010864], [2.76117, 2.762186, 2.010864], [1.378832, 1.383162, 4.022624], [4.140832, 1.378838, 4.020832], [1.383168, 4.145162, 4.022624], [4.145168, 4.140838, 4.020832], [5.52317, -0.000186, 6.032592], [2.76283, 2.761814, 6.032592], [0.0, 0.0, -0.0], [2.762, 2.762, -0.0], [0.0, 0.0, 4.021728], [2.762, 2.762, 4.021728], [2.761977, -3e-06, 2.010864], [2.3e-05, 2.761997, 2.010864], [2.762023, 3e-06, 6.032592], [-2.3e-05, 2.762003, 6.032592]]}}], "superlattice": {"thicknesses_A": {"KNb₀.₇₅Sb₀.₂₅O₃": 22.1, "KTaO₃": 26.1}, "atoms_held": [1, 3, 6, 8, 11, 14, 17, 20, 23, 26, 29, 31, 34, 36, 39, 42, 45, 48, 51, 53, 56, 59, 63, 66, 70, 73, 76, 79, 82, 85, 89, 92, 95, 98, 102, 105, 108, 111, 115, 118], "structure_before_relaxing_A": {"symbols": ["O", "O", "O", "O", "O", "O", "O", "O", "O", "O", "O", "O", "O", "O", "O", "O", "O", "O", "O", "O", "O", "O", "O", "O", "O", "O", "O", "O", "O", "O", "O", "O", "O", "Nb", "Nb", "Nb", "Nb", "Nb", "Nb", "Nb", "Nb", "Sb", "Sb", "Sb", "K", "K", "K", "K", "K", "K", "K", "K", "K", "K", "K", "O", "O", "O", "O", "O", "O", "O", "O", "O", "O", "O", "O", "O", "O", "O", "O", "O", "O", "O", "O", "O", "O", "O", "O", "O", "O", "O", "O", "O", "O", "O", "O", "O", "O", "O", "O", "O", "O", "O", "Ta", "Ta", "Ta", "Ta", "Ta", "Ta", "Ta", "Ta", "Ta", "Ta", "Ta", "Ta", "Ta", "K", "K", "K", "K", "K", "K", "K", "K", "K", "K", "K", "K", "K"], "cell": [[5.524, 0.0, 0.0], [0.0, 5.524, 0.0], [8e-06, 0.000495, 48.248067]], "positions": [[1.380285, 1.382442, 8.5e-05], [1.380288, 1.382622, 8.038934], [1.380291, 1.382802, 16.077783], [4.141561, 1.380472, 8.038726], [4.141564, 1.380652, 16.077575], [1.382442, 4.143708, 0.000122], [1.382445, 4.143888, 8.038971], [1.382448, 4.144068, 16.07782], [4.143718, 4.141738, 8.038763], [4.143721, 4.141918, 16.077612], [5.523879, 5.523994, 2.009444], [5.523882, 0.000174, 10.048293], [5.523885, 0.000354, 18.087142], [2.762171, 2.762052, 2.010572], [2.762174, 2.762232, 10.049421], [2.762177, 2.762412, 18.08827], [1.382253, 1.382103, 4.019332], [1.382256, 1.382283, 12.058181], [1.382259, 1.382463, 20.09703], [4.141986, 1.38234, 4.019534], [4.141989, 1.38252, 12.058383], [4.141992, 1.3827, 20.097232], [1.382017, 4.14184, 4.019314], [1.38202, 4.14202, 12.058163], [1.382023, 4.1422, 20.097012], [4.141751, 4.142077, 4.019516], [4.141754, 4.142257, 12.058365], [4.141757, 4.142437, 20.097214], [0.000124, 0.000186, 6.029404], [0.000127, 0.000366, 14.068253], [2.761832, 2.762128, 6.028277], [2.761835, 2.762308, 14.067126], [2.761838, 2.762488, 22.105975], [-0.0, 0.0, 0.0], [3e-06, 0.00018, 8.038849], [6e-06, 0.00036, 16.077698], [2.762003, 2.76218, 8.038849], [2.762006, 2.76236, 16.077698], [2e-06, 9e-05, 4.019424], [5e-06, 0.00027, 12.058273], [8e-06, 0.00045, 20.097122], [2.762002, 2.76209, 4.019424], [2.762005, 2.76227, 12.058273], [2.762008, 2.76245, 20.097122], [2.762002, 8.7e-05, 2.00522], [2.762005, 0.000267, 10.044069], [2.762008, 0.000447, 18.082918], [1.9e-05, 2.762016, 2.005229], [2.2e-05, 2.762196, 10.044078], [2.5e-05, 2.762376, 18.082927], [2.762002, 9.3e-05, 6.033628], [2.762005, 0.000273, 14.072477], [5.523985, 2.762164, 6.033619], [5.523988, 2.762344, 14.072468], [5.523991, 2.762524, 22.111317], [1.37884, 1.383657, 24.116804], [1.37884, 1.383657, 32.16026], [1.37884, 1.383657, 40.203716], [4.14084, 1.379333, 24.118595], [4.14084, 1.379333, 32.162051], [4.14084, 1.379333, 40.205507], [4.140832, 1.378838, 0.000896], [1.383176, 4.145657, 24.116804], [1.383176, 4.145657, 32.16026], [1.383176, 4.145657, 40.203716], [4.145176, 4.141333, 24.118595], [4.145176, 4.141333, 32.162051], [4.145176, 4.141333, 40.205507], [4.145168, 4.140838, 0.000896], [0.000838, 0.000681, 26.128563], [0.000838, 0.000681, 34.172019], [0.000838, 0.000681, 42.215475], [2.761178, 2.762681, 26.128563], [2.761178, 2.762681, 34.172019], [2.761178, 2.762681, 42.215475], [1.37884, 1.383657, 28.140323], [1.37884, 1.383657, 36.183779], [1.37884, 1.383657, 44.227235], [4.14084, 1.379333, 28.138531], [4.14084, 1.379333, 36.181987], [4.14084, 1.379333, 44.225443], [1.383176, 4.145657, 28.140323], [1.383176, 4.145657, 36.183779], [1.383176, 4.145657, 44.227235], [4.145176, 4.141333, 28.138531], [4.145176, 4.141333, 36.181987], [4.145176, 4.141333, 44.225443], [5.523178, 0.000309, 22.106835], [5.523178, 0.000309, 30.150291], [5.523178, 5.524309, 38.193747], [5.523178, 5.524309, 46.237203], [2.762838, 2.762309, 30.150291], [2.762838, 2.762309, 38.193747], [2.762838, 2.762309, 46.237203], [8e-06, 0.000495, 24.117699], [8e-06, 0.000495, 32.161155], [8e-06, 0.000495, 40.204611], [2.762008, 2.762495, 24.117699], [2.762008, 2.762495, 32.161155], [2.762008, 2.762495, 40.204611], [2.762, 2.762, -0.0], [8e-06, 0.000495, 28.139427], [8e-06, 0.000495, 36.182883], [8e-06, 0.000495, 44.226339], [2.762008, 2.762495, 28.139427], [2.762008, 2.762495, 36.182883], [2.762008, 2.762495, 44.226339], [2.761985, 0.000492, 26.128563], [2.761985, 0.000492, 34.172019], [2.761985, 0.000492, 42.215475], [3.1e-05, 2.762492, 26.128563], [3.1e-05, 2.762492, 34.172019], [3.1e-05, 2.762492, 42.215475], [2.762031, 0.000498, 22.106835], [2.762031, 0.000498, 30.150291], [2.762031, 0.000498, 38.193747], [2.762031, 0.000498, 46.237203], [5.523985, 2.762498, 30.150291], [5.523985, 2.762498, 38.193747], [5.523985, 2.762498, 46.237203]]}, "structure_after_relaxing_A": {"symbols": ["O", "O", "O", "O", "O", "O", "O", "O", "O", "O", "O", "O", "O", "O", "O", "O", "O", "O", "O", "O", "O", "O", "O", "O", "O", "O", "O", "O", "O", "O", "O", "O", "O", "Nb", "Nb", "Nb", "Nb", "Nb", "Nb", "Nb", "Nb", "Sb", "Sb", "Sb", "K", "K", "K", "K", "K", "K", "K", "K", "K", "K", "K", "O", "O", "O", "O", "O", "O", "O", "O", "O", "O", "O", "O", "O", "O", "O", "O", "O", "O", "O", "O", "O", "O", "O", "O", "O", "O", "O", "O", "O", "O", "O", "O", "O", "O", "O", "O", "O", "O", "O", "Ta", "Ta", "Ta", "Ta", "Ta", "Ta", "Ta", "Ta", "Ta", "Ta", "Ta", "Ta", "Ta", "K", "K", "K", "K", "K", "K", "K", "K", "K", "K", "K", "K", "K"], "cell": [[5.524, 0.0, 0.0], [0.0, 5.524, 0.0], [8e-06, 0.000495, 48.248067]], "positions": [[1.379029, 1.379032, -0.00303], [1.380288, 1.382622, 8.038934], [1.382024, 1.380995, 16.078575], [4.141561, 1.380472, 8.038726], [4.143455, 1.381903, 16.078445], [1.378124, 4.142588, -0.002951], [1.382445, 4.143888, 8.038971], [1.381055, 4.142532, 16.078547], [4.143718, 4.141738, 8.038763], [4.142505, 4.143531, 16.078418], [5.522649, 5.523629, 2.007489], [5.523882, 0.000174, 10.048293], [5.524649, 9.3e-05, 18.088554], [2.76044, 2.761653, 2.012593], [2.762174, 2.762232, 10.049421], [2.762754, 2.762119, 18.08943], [1.381028, 1.381196, 4.019885], [1.382256, 1.382283, 12.058181], [1.381814, 1.382572, 20.097128], [4.141993, 1.381334, 4.019829], [4.141989, 1.38252, 12.058383], [4.142642, 1.382548, 20.097239], [1.381064, 4.142322, 4.019944], [1.38202, 4.14202, 12.058163], [1.381873, 4.143768, 20.097174], [4.142028, 4.142126, 4.019831], [4.141754, 4.142257, 12.058365], [4.143156, 4.143223, 20.097299], [0.000198, -9.9e-05, 6.030002], [0.000127, 0.000366, 14.068253], [2.762115, 2.762028, 6.027698], [2.761835, 2.762308, 14.067126], [2.761514, 2.764454, 22.103338], [-0.001759, -0.000566, 0.009955], [3e-06, 0.00018, 8.038849], [0.000299, 0.00019, 16.077449], [2.762003, 2.76218, 8.038849], [2.762286, 2.762186, 16.079704], [-0.000479, -0.000304, 4.023825], [5e-06, 0.00027, 12.058273], [0.000398, 0.001006, 20.096262], [2.76143, 2.761692, 4.015607], [2.762005, 2.76227, 12.058273], [2.762434, 2.763009, 20.101613], [2.760526, -0.000527, 2.008458], [2.762005, 0.000267, 10.044069], [2.762382, 0.000593, 18.08391], [-0.001229, 2.761573, 2.008436], [2.2e-05, 2.762196, 10.044078], [0.000341, 2.762562, 18.083491], [2.761759, -8.6e-05, 6.034088], [2.762005, 0.000273, 14.072477], [5.523853, 2.762035, 6.03407], [5.523988, 2.762344, 14.072468], [5.52336, 2.76403, 22.106917], [1.378491, 1.384506, 24.120319], [1.37884, 1.383657, 32.16026], [1.380145, 1.383042, 40.204287], [4.141551, 1.382949, 24.12037], [4.14084, 1.379333, 32.162051], [4.141013, 1.380883, 40.204886], [4.142867, 1.380045, -0.003457], [1.380523, 4.146378, 24.120245], [1.383176, 4.145657, 32.16026], [1.382972, 4.143899, 40.204223], [4.141834, 4.145619, 24.120313], [4.145176, 4.141333, 32.162051], [4.143158, 4.141086, 40.204859], [4.141579, 4.143769, -0.00337], [-0.001826, 0.002316, 26.133476], [0.000838, 0.000681, 34.172019], [-0.000596, -0.000474, 42.212218], [2.759793, 2.764434, 26.11974], [2.761178, 2.762681, 34.172019], [2.760994, 2.761586, 42.218549], [1.379171, 1.3843, 28.138707], [1.37884, 1.383657, 36.183779], [1.379674, 1.382039, 44.226431], [4.139415, 1.381299, 28.138319], [4.14084, 1.379333, 36.181987], [4.139418, 1.37999, 44.226869], [1.38141, 4.144497, 28.13875], [1.383176, 4.145657, 36.183779], [1.381022, 4.142072, 44.226332], [4.142402, 4.142264, 28.138349], [4.145176, 4.141333, 36.181987], [4.14175, 4.140446, 44.226778], [5.523581, 0.002454, 22.115256], [5.522875, 5.524396, 30.150678], [5.523178, 5.524309, 38.193747], [5.522386, 5.523174, 46.226739], [2.762041, 2.762399, 30.147933], [2.762838, 2.762309, 38.193747], [2.759407, 2.761333, 46.248139], [-0.00142, 0.002957, 24.113825], [8e-06, 0.000495, 32.161155], [-0.00019, 0.000239, 40.211471], [2.760552, 2.764969, 24.119244], [2.762008, 2.762495, 32.161155], [2.761901, 2.762236, 40.198035], [2.759926, 2.761538, -0.006788], [-0.001466, 0.001056, 28.134608], [8e-06, 0.000495, 36.182883], [-0.001506, -0.000928, 44.237641], [2.760592, 2.76306, 28.141834], [2.762008, 2.762495, 36.182883], [2.760388, 2.761095, 44.215528], [2.760598, 0.001951, 26.127733], [2.761985, 0.000492, 34.172019], [2.760877, -0.000407, 42.215953], [-0.001309, 2.763997, 26.12734], [3.1e-05, 2.762492, 34.172019], [-0.000727, 2.761688, 42.215947], [2.761263, 0.002045, 22.107504], [2.761252, 0.00082, 30.149761], [2.762031, 0.000498, 38.193747], [2.7601, -0.000437, 46.240906], [5.523418, 2.76284, 30.149483], [5.523985, 2.762498, 38.193747], [5.522364, 2.761608, 46.240874]]}}, "run_times": ["r²SCAN relaxation of a strained layer in the DFT code, 4 runs (20 atoms): 23 to 48 s each on 16 vCPUs (AMD EPYC, Intel Xeon).", "r²SCAN bands and permittivity of a strained layer in the DFT code, 2 runs (20 atoms): 101 to 137 s each on 16 vCPUs (Intel Xeon).", "r²SCAN, HSE06, dielectric-dependent hybrid and spin–orbit levels of a strained layer in the DFT code, 2 runs (20 atoms): 128 to 190 s each on 16 vCPUs (AMD EPYC, Intel Xeon).", "r²SCAN relaxation of the superlattice (120 atoms): 271 s on 16 vCPUs (Intel Xeon)."]}